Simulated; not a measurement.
{"formula": "SrRhCuGe2", "space_group": "I-4m2", "property": "orbital make-up of the electronic states", "method": {"name": "r²SCAN, with Löwdin's projections of the states", "program": "our DFT code", "known_error": "In our tests on 61 crystals, our DFT code and VASP agreed within 0.05 eV on a centre and 1 point on a share nine times in ten, but another choice of orbitals often changes a share by 10 to 60% of itself, and typically moves a centre by 0.1 eV, or by 0.3 for an early metal's d and 0.7 for a metal's p."}, "notes": ["Our DFT code projects the states on free atoms' orbitals, made orthogonal by Löwdin's method, and our own script averages over energy, so counts and shares are approximate.", "A shell's centre is the mean energy of the middle 80% of its filled states, over all its element's atoms, and its marks are the means around their 10% and 90% points. Its count includes its share of the bonds, so a formally empty shell has one too.", "Energies are from the Fermi level, and states are counted down to −12 eV, or −17 for Ge 4s and Ge 4p. A shell may have gaps between its marks, so its centre is a mean and needn't be a level. Weight in a distant band can pull a mark far out, and the centre too.", "Densities of states are of both spins, and are converged to about 5%, except beside narrow peaks and in dips. Those at the Fermi level are averaged over about 0.1 eV, so beside a steep edge they take in its tail.", "The rest of the states lies in shells that aren't named, such as most elements' outer s, or in no orbital, as between the atoms. Most metals' empty p shells aren't projected on, so their neighbours' counts and shares take in part of that weight.", "The empty d shell of Sr is projected on for the shares, and not for the counts.", "The d shell of Sr is wide enough to take in part of the neighbours' states, so its weight at the Fermi level can be too high."], "values": {"filled_shells": {"Rh 4d": {"electrons_per_atom": 8.5, "centre_eV": -2.64, "lower_mark_eV": -4.5, "upper_mark_eV": -0.8}, "Cu 3d": {"electrons_per_atom": 9.7, "centre_eV": -3.43, "lower_mark_eV": -4.3, "upper_mark_eV": -2.5}, "Ge 4s": {"electrons_per_atom": 1.5, "centre_eV": -8.91, "lower_mark_eV": -10.2, "upper_mark_eV": -3.8}, "Ge 4p": {"electrons_per_atom": 3.2, "centre_eV": -3.09, "lower_mark_eV": -5.5, "upper_mark_eV": -0.5}}, "states_at_the_fermi_level_per_eV_per_atom": 0.58, "mean_states_per_eV_per_atom_in_ranges_from_the_fermi_level": {"−1.5 to 0 eV": 0.55, "−0.3 to 0 eV": 0.57, "0 to 0.3 eV": 0.53, "0 to 1.5 eV": 0.39}, "shares_at_the_fermi_level_percent": {"Ge 4p": 33, "Rh 4d": 33, "Sr 4d": 16, "Cu 3d": 7, "Ge 4s": 4, "the rest": 8}, "states_at_the_fermi_level_per_eV_per_atom_of_its_element": {"Sr 4d": 0.45, "Rh 4d": 0.97, "Cu 3d": 0.19, "Ge 4s": 0.052, "Ge 4p": 0.48}}, "structure": {"cell": {"a": 4.233, "c": 10.561}, "sites": [["Sr", "2a", 0, 0, 0], ["Rh", "2c", 0, 0.5, 0.25], ["Cu", "2d", 0, 0.5, 0.75], ["Ge", "4e", 0, 0, 0.3684]], "relaxed_in": "r²SCAN", "starting_structure": "a calculated one from the Alexandria database"}, "ground_state": {"method": "r²SCAN", "program": "our DFT code", "energy_above_hull_meV_per_atom": 84, "magnetic_order": "none"}, "notes_on_the_results": {"notes": ["Within 1.5 eV of the Fermi level the density of states, per eV and atom and averaged over about 0.1 eV, is highest (0.78) at −0.65 eV. It stays above half of that from −1.38 to +0.72 eV. Within 1.5 eV of the Fermi level it is lowest (0.23) at the upper end of that range."]}, "run_times": {"this_property": ["Our DFT code, r²SCAN single point with density of states, 2 runs (5 atoms, 9×9×9 k-mesh, 17×17×17 k-mesh for the density of states): 52 to 57 s each on 4 vCPUs (AMD EPYC).", "Of these, the runs added for the analysis of the shells (methods run: r²SCAN) used 3.5 vCPU-minutes.", "Of these, the runs added for the analysis of the Fermi level (methods run: r²SCAN) used 3.8 vCPU-minutes.", "A calculation may also rest on runs that weren't added for it."]}}